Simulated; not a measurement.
{"formula": "MoO3", "space_group": "Pc", "property": "Seebeck coefficient against doping and temperature", "of": {"carriers": "electrons"}, "method": {"name": "Boltzmann equation at a constant relaxation time, on r²SCAN's bands with spin–orbit coupling and without rVV10", "program": "The DFT code and BoltzTraP2 26.3.1", "known_error": "In our only tests with gaps over 1 eV in r²SCAN, on three oxides and TiCoSb, whose gaps reach 2.2 eV, it fell short of all 14 measured coefficients, typically by a third."}, "notes": ["BoltzTraP2 interpolated the bands from 434 k-points that symmetry leaves distinct, and misses further points near the edges by about 2 meV.", "Each mass is that of one parabolic band with as many electrons and the same conductivity or Seebeck coefficient.", "The values without an axis are for grains of all orientations side by side. In so low a symmetry the axes are the conductivity's principal ones, which are found anew at each doping and temperature.", "While one sign of carrier conducts, the coefficient depends on how the relaxation time changes with energy, and not on its length. The second set of values has scattering in proportion to the density of states, which in doped crystals missed measurements by more, nearly always falling short, and sometimes had the wrong sign.", "Doping only moves the Fermi level in the static crystal's bands, which is crude at 10²¹ per cm³. Phonon drag and polarons are left out, and whether the crystal can be so doped or so heated isn't calculated.", "The remaining notes are on the crystal's structure and ground state.", "The gap in r²SCAN+rVV10 is typically 20 to 30% too narrow, by our tests."], "caution": "Some of these results are doubtful; see the notes after them.", "values": {"net_doping_per_cm3": [1e+18, 1e+19, 1e+20, 1e+21], "seebeck_coefficient_microvolt_per_K": {"300 K": [-666, -468, -276, -117], "600 K": [-766, -567, -370, -184], "900 K": [-810, -612, -414, -219]}, "seebeck_coefficient_with_scattering_by_density_of_states_microvolt_per_K": {"300 K": [-578, -381, -195, -63], "600 K": [-695, -497, -302, -130], "900 K": [-758, -559, -362, -177]}, "seebeck_coefficient_by_axis_microvolt_per_K": {"best conducting": {"300 K": [-654, -456, -265, -109], "600 K": [-758, -560, -363, -180], "900 K": [-808, -610, -412, -220]}, "second": {"300 K": [-656, -459, -268, -130], "600 K": [-780, -582, -384, -189], "900 K": [-814, -616, -418, -220]}, "third": {"300 K": [-699, -501, -307, -114], "600 K": [-761, -563, -367, -182], "900 K": [-807, -609, -411, -217]}}, "conductivity_over_relaxation_time_1e18_per_ohm_m_s": {"300 K": [0.017, 0.17, 1.7, 14], "600 K": [0.013, 0.13, 1.3, 12], "900 K": [0.011, 0.11, 1.1, 10]}, "conductivity_over_relaxation_time_by_axis_1e18_per_ohm_m_s": {"best conducting": {"300 K": [0.024, 0.24, 2.3, 18], "600 K": [0.017, 0.17, 1.7, 15], "900 K": [0.014, 0.14, 1.4, 13]}, "second": {"300 K": [0.015, 0.15, 1.4, 13], "600 K": [0.012, 0.12, 1.2, 12], "900 K": [0.011, 0.11, 1.0, 10]}, "third": {"300 K": [0.012, 0.12, 1.3, 11], "600 K": [0.011, 0.11, 1.1, 9.7], "900 K": [0.009, 0.09, 0.89, 8.3]}}, "fermi_level_above_the_conduction_band_bottom_eV": {"300 K": [-0.13, -0.07, -0.01, 0.08], "600 K": [-0.33, -0.21, -0.09, 0.05], "900 K": [-0.55, -0.38, -0.19, 0.0]}, "conductivity_mass_in_electron_masses": {"300 K": [1.7, 1.7, 1.7, 2.0], "600 K": [2.1, 2.1, 2.1, 2.3], "900 K": [2.5, 2.5, 2.5, 2.7]}, "seebeck_mass_in_electron_masses": {"300 K": [3.8, 3.8, 3.9, 4.4], "600 K": [4.1, 4.1, 4.1, 4.2], "900 K": [3.9, 3.9, 3.9, 3.8]}, "highest_power_factor_over_relaxation_time_1e10_W_per_m_K2_s": {"300 K": 20, "600 K": 41, "900 K": 50}, "doping_at_that_power_factor_per_cm3": {"300 K": 7e+20, "600 K": 1e+21, "900 K": 1e+21}, "seebeck_coefficient_at_that_power_factor_microvolt_per_K": {"300 K": -135, "600 K": -184, "900 K": -219}, "gap_of_these_bands_eV": 2.67}, "structure": {"cell": {"a": 7.474, "b": 5.168, "c": 5.364, "beta": 90.73}, "sites": [["Mo", "2a", 0, 0.2684, 0], ["Mo", "2a", 0.4997, 0.2498, 0.0074], ["O", "2a", 0.0689, 0.452, 0.6666], ["O", "2a", -0.018, 0.0423, 0.2409], ["O", "2a", 0.2742, 0.1612, -0.0282], ["O", "2a", 0.5693, -0.0465, 0.7526], ["O", "2a", 0.4804, 0.548, 1.1624], ["O", "2a", 0.7732, 0.3379, 0.942]], "relaxed_in": "r²SCAN+rVV10", "starting_structure": "a calculated one from the Alexandria database"}, "ground_state": {"method": "r²SCAN+rVV10", "program": "dft", "energy_above_hull_meV_per_atom": 17, "magnetic_order": "none"}, "notes_on_the_results": {"notes": ["The bands have a gap of 2.67 eV, against a gap of 2.73 eV without spin–orbit coupling.", "Within 0.3 eV of their bottom, the conduction bands have minima at a point near k = (0.35, 0.33, 0) (2 valleys, in one spin–orbit branch), at the zone-boundary point k = (0.5, 0.5, 0) (one valley, in one spin–orbit branch, 0.07 eV higher), at a point near k = (0, 0.17, 0.15) (4 valleys, in one spin–orbit branch, 0.11 eV higher), at a point near k = (0.42, 0.31, 0) (2 valleys, in one spin–orbit branch, 0.12 eV higher) and further off at other points. Here k is in the reciprocal axes of the conventional cell. Valleys with a barrier of under 15 meV between them count as one. Where the coupling parts the spins, a valley that is named for a point may lie beside it.", "The highest power factor is sought among the dopings of 10¹⁷ to 10²¹ per cm³ that give the coefficient the carriers' own sign, and leave the Fermi level within 0.5 eV of the gap. At 600 and 900 K it is still rising at one of those limits.", "The remaining notes are on the crystal's structure and ground state.", "The crystal's relaxation moved far from the starting structure.", "The crystal's strongest bonds, judged by their lengths, formed layers before its relaxation, and now form a three-dimensional network.", "The crystal lies 17 meV per atom above another structure of this formula, in space group P2_1/c."]}, "run_times": {"this_property": ["r²SCAN single point (16 atoms, 48 k-points): 11 s on 4 vCPUs (AMD EPYC).", "r²SCAN single point (16 atoms, 200 k-points): 14 s on 16 vCPUs (AMD EPYC).", "r²SCAN single point with band energies, 2 runs (16 atoms, 48 k-points): 10 s (bands at 81 k-points) and 15 s (bands at 103 k-points) on 16 vCPUs (AMD EPYC).", "r²SCAN single point with band energies (16 atoms, 48 k-points, bands at 15 k-points): 16 s on 4 vCPUs (AMD EPYC).", "r²SCAN+SOC single point with band energies, 4 runs (16 atoms, 48 k-points): from 23 s (bands at 63 k-points) to 1.9 min (bands at 149 k-points) on 16 vCPUs (Intel Xeon), summing to 4.8 min.", "BoltzTraP2, band interpolation and Boltzmann transport (16 atoms, 36 bands, 434 irreducible k-points): 11 s on 4 vCPUs (AMD EPYC).", "BoltzTraP2, band interpolation and search for valleys (16 atoms, 36 bands, 434 irreducible k-points): 4 s on 4 vCPUs (AMD EPYC).", "Together these used 90 vCPU-minutes."]}}